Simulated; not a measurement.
{"formula": "La2AgCuO2Te2", "space_group": "P-4m2", "property": "piezoelectric response", "method": {"name": "r²SCAN, from the Berry phases and stresses of strained cells, the Born charges and the vibrations at Γ, at 0 K", "program": "dft", "known_error": "In our tests of r²SCAN on three crystals like wurtzite, d₃₃ was 2 to 20% from the measured one, and a soft crystal's coefficients, or those whose electrons' and atoms' parts largely cancel, can be much further off."}, "notes": ["The coefficients are the independent ones of one domain, in Voigt's notation, with x along a and y in the plane of a and b. e is for a held strain, and d for a free crystal. Both change sign in the inverted crystal.", "The values leave out spin–orbit coupling.", "The remaining notes are on the crystal's structure and ground state.", "r²SCAN puts Cu's and Ag's filled d levels too high, so such a compound's gap is typically 0.6 to 1.1 eV too narrow, and can close.", "With spin–orbit coupling a gap in r²SCAN is usually too narrow, so it needn't be nearer the real one than the gap without."], "caution": "Some of these results are doubtful; see the notes after them.", "values": {"largest_longitudinal_e_C_per_m2": 0.62, "largest_longitudinal_d_pC_per_N": null, "largest_shear_d_pC_per_N": null, "size_of_hydrostatic_d_pC_per_N": 0.0, "largest_longitudinal_g_mV_m_per_N": null, "largest_thickness_coupling_k2_percent": 2.0, "largest_shear_thickness_coupling_k2_percent": null, "largest_clamped_film_e31f_C_per_m2": null, "largest_harvesting_figure_GPa": null, "e_C_per_m2": {"e15": 0.74, "e31": 0.15}, "d_pC_per_N": null, "elastic_constants_GPa": {"C11": 137, "C12": 45.8, "C13": 48.9, "C33": 81.6, "C44": 4.0, "C66": 38.5}}, "structure": {"cell": {"a": 4.21, "c": 9.703}, "sites": [["Ag", "1a", 0, 0, 0], ["La", "2g", 0, 0.5, 0.3793], ["Cu", "1b", 0.5, 0.5, 0], ["O", "1c", 0.5, 0.5, 0.5], ["O", "1d", 0, 0, 0.5], ["Te", "2g", 0, 0.5, 0.8127]], "relaxed_in": "r²SCAN", "starting_structure": "a calculated one from the Open Quantum Materials Database"}, "ground_state": {"method": "r²SCAN", "program": "dft", "energy_above_hull_meV_per_atom": 29, "magnetic_order": "none"}, "notes_on_the_results": {"notes": ["Strain coefficients, for a free crystal, as calculated but too unsure to count: d₁₅ = 182 and d₃₁ = 1.6 pC/N.", "The longitudinal e is largest in size along (x, y, z) = (0.82, 0.00, 0.58), at +0.62 C/m². Of that, +0.03 comes from the electrons with the atoms held, and +0.59 from the atoms' shifts, to which the vibration at 38 cm⁻¹ (49% Ag, 37% Te and 12% La, by kinetic energy) gives +0.31.", "A plate's most nearly longitudinal thickness vibration has a coupling k² of up to 2.0%, with the plate's normal along (x, y, z) = (0.70, 0.00, 0.71). Along it, the static permittivity with the cell held is 20.5, and the stiffness against stretching is 83 GPa. A shear thickness vibration's k² is too unsure to count as a result, since a small error in the forces would change it by more than a quarter.", "A clamped film's transverse coefficient e₃₁,f is too unsure to count as a result, since a small error in the forces would change it by more than a quarter.", "The strain coefficients d are too unsure to count one by one, since together they would change by more than a quarter with C₁₁, C₂₂, … C₆₆ each 1 GPa stiffer and the vibrations stiffer by their likely error. Most of that change comes from the vibrations, the lowest of which is at 38 cm⁻¹. So stiffened, the largest longitudinal d would be 34.1 pC/N, a plate's largest voltage coefficient g would be 154 mV m/N and the largest shear coefficient would be 86.9 pC/N. The crystal isn't polar, so an equal pressure on all sides gives no polarisation.", "Those oversensitive figures came out as follows: the shear k² 40.8%, e₃₁,f 1.55 C/m², e₃₁,f²/ε 10.1 GPa, the largest longitudinal d 70.6 pC/N, a plate's largest g 264.0 mV m/N and the largest shear coefficient 181.7 pC/N."]}, "run_times": {"this_property": ["r²SCAN DFPT Γ-point phonons, permittivity and Born charges with their ground state (8 atoms, 100 k-points, further k-points of its own for the field's response): 43 s on 16 vCPUs (AMD EPYC).", "r²SCAN single point with Berry-phase polarisation, 5 runs (8 atoms, 256 k-points): 20 to 33 s each on 4 vCPUs (AMD EPYC), summing to 2.3 min.", "Together these used 21 vCPU-minutes."]}}